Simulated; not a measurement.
{"material": "amorphous Be₀.₇Y₀.₃O₁.₁₅ on monolayer MoS₂", "family": "amorphous insulators on monolayer channels", "design": {"channel": "MoS2", "host": "Be", "guest": "Y", "share": 0.3, "nitrogen": 0}, "what": "one periodic stack of amorphous Be₀.₇Y₀.₃O₁.₁₅ and monolayer MoS₂, with two interfaces", "formula": "Be46Mo12Y20H8O80S24", "method": "A stack is periodic, with one perfect trigonal prismatic sheet of 12 formula units between the two faces of a film of the insulator. The film was melted and quenched alone by the learned potential PET-MAD, with every mass set to 25 u, and four hydrogens on each face, which extra anions balance (two H₂O in an oxide). Restraints kept it within 21 Å, the anions apart, and each hydrogen on an anion near its face. That potential, with D3's dispersion, laid the sheet on the film and set the stack's height. Then r²SCAN+rVV10 relaxed its atoms for up to about eight steps at Γ, and r²SCAN at one other k-point lined up the sheet and the film's middle by the potentials at their atoms. The insulator's edges are medians over 6 cells of the glass alone, which PET-MAD quenched and r²SCAN relaxed. They are from PBE0 with 1/ε∞ of exact exchange, in one snapshot of PET-MAD's zero-point and 300 K vibrations. The sheet is cut from the 2H crystal, as r²SCAN+rVV10 relaxes that. Its edges are the free sheet's in HSE06, each moved as spin–orbit coupling moves r²SCAN's. The code is our DFT code, but for the crystal, the spin–orbit shifts and the glass's ε∞, which are VASP's.", "check_against_measurements": {"summary": "This method failed its check, against 20 barriers for holes by photoemission on MoS₂ and WS₂ of one or more layers. A change of insulator was 1.31 eV off (root mean square), where 0.5 was allowed and predicting no change gives 1.28. The values were 1.0 eV off, and the worst, one each of TiO₂ and ZnO, 2.5 eV. Three changes of channel on silica were 0.95 eV off, against 0.57. Six conduction edges by internal photoemission were from 0.4 eV too low to 1.4 eV too high. These figures are from before hydrogen was tethered to the anions in the melt. The channel's gap, which the barrier for electrons subtracts, is unchecked, as are the density, the permittivity and the bonds.", "properties": {}}, "caveats": ["The barriers rest on the dipoles of the film's faces, which the potential and the assumed amount of hydrogen set, and the standard errors leave that out. The potential feels no long-range field, and nothing keeps a film unpolarised. So a stack's barriers are for the film's middle, between faces whose own can differ by 2 eV. An insulator that is grown on a sheet may meet it quite differently, and its screening of the sheet's gap isn't included.", "A stack has a gap if r²SCAN gives it over 0.3 eV at its one k-point. The others are averaged in, and the mean is unsound if they are the majority.", "By our own rule, a cell is partly crystallised if its cations' strongest Bragg peak is over half a perfect crystal's. Glassy ones have 0.15 to 0.4 of it, and some lie between.", "The hybrid's gaps of these glasses can miss those of real films by about 2 eV either way. Silica's is 9.9 eV against a measured 8.9 (Afanas'ev and Stesmans, 2000).", "The quick quench leaves defects in some films, such as molecules of water, or silicon with under four anions."], "this_stack": {"electron_barrier_ev": 4.067, "hole_barrier_ev": 0.789, "r2scan_gap_at_one_k_point_ev": 1.361}, "mean_of_all_stacks": {"electron_barrier_ev": 3.649, "hole_barrier_ev": 1.206, "percent_with_a_gap": 100.0}, "partly_crystallised": false, "strongest_bragg_peak_of_the_cations": 0.164, "closest_pair_across_without_hydrogen": {"atoms": "S–O", "angstrom": 2.91}, "hydrogens_on_no_anion": 0, "oxygens_with_two_or_more_hydrogens": 0, "quench_ps": 15.0, "structure_from_learned_potential": {"lattice_angstrom": [[11.0, 0.0, 0.0], [-5.5, 9.526, 0.0], [0.0, 0.0, 24.454]], "sites_fractional": [["Mo", 0.159, 0.6559, 0.0628], ["S", 0.8257, 0.3247, 0.9998], ["S", 0.8261, 0.3238, 0.1269], ["Mo", 0.3261, 0.9915, 0.0633], ["S", 0.9911, 0.6579, 0.0006], ["S", 0.9921, 0.6564, 0.126], ["Mo", 0.1599, 0.1575, 0.0638], ["S", 0.8257, 0.8239, 0.9999], ["S", 0.8258, 0.825, 0.1272], ["Mo", 0.3267, 0.4897, 0.0639], ["S", 0.9935, 0.157, 0.9995], ["S", 0.992, 0.1574, 0.127], ["Mo", 0.4927, 0.824, 0.0627], ["S", 0.1613, 0.4886, 0.0], ["S", 0.1573, 0.4886, 0.1261], ["Mo", 0.4934, 0.3239, 0.0645], ["S", 0.16, 0.9916, 0.0002], ["S", 0.1601, 0.9912, 0.1273], ["Mo", 0.6595, 0.6573, 0.0636], ["S", 0.3287, 0.3244, 0.0011], ["S", 0.3261, 0.3239, 0.1279], ["Mo", 0.8264, 0.9908, 0.0632], ["S", 0.4926, 0.6562, 0.9997], ["S", 0.493, 0.6586, 0.1268], ["Mo", 0.6595, 0.1579, 0.0634], ["S", 0.3244, 0.8238, 0.9994], ["S", 0.326, 0.825, 0.1259], ["Mo", 0.8244, 0.4896, 0.0635], ["S", 0.4928, 0.1583, 0.0001], ["S", 0.4928, 0.1563, 0.1273], ["Mo", 0.9923, 0.8252, 0.0637], ["S", 0.6584, 0.4901, 0.0003], ["S", 0.6601, 0.4916, 0.1276], ["Mo", 0.992, 0.3228, 0.0629], ["S", 0.6607, 0.9919, 0.9999], ["S", 0.6594, 0.9908, 0.1265], ["Be", 0.8123, 0.8337, 0.6847], ["O", 0.3125, 0.6008, 0.8415], ["Be", 0.3383, 0.0121, 0.3152], ["Be", 0.2414, 0.7597, 0.2611], ["O", 0.2465, 0.2403, 0.2689], ["Be", 0.1569, 0.4688, 0.6397], ["O", 0.4968, 0.7227, 0.3724], ["O", 0.1471, 0.3944, 0.6987], ["Be", 0.0395, 0.8421, 0.2854], ["Be", 0.5347, 0.4761, 0.563], ["O", 0.0625, 0.5097, 0.7791], ["Y", 0.7014, 0.7869, 0.5573], ["O", 0.226, 0.5094, 0.5129], ["Y", 0.7511, 0.6867, 0.7933], ["O", 0.1213, 0.7947, 0.2415], ["O", 0.8078, 0.1361, 0.6372], ["Be", 0.3248, 0.8737, 0.5338], ["O", 0.944, 0.5676, 0.568], ["O", 0.3802, 0.2219, 0.8497], ["Be", 0.2611, 0.222, 0.5513], ["O", 0.8526, 0.2701, 0.7367], ["O", 0.8974, 0.8856, 0.6316], ["O", 0.3572, 0.8894, 0.298], ["Be", 0.502, 0.6689, 0.315], ["O", 0.2233, 0.5061, 0.4003], ["Y", 0.7987, 0.4181, 0.4956], ["O", 0.8693, 0.2614, 0.8666], ["O", 0.9529, 0.6385, 0.469], ["O", 0.1163, 0.3841, 0.306], ["Be", 0.3832, 0.3615, 0.8611], ["O", 0.1338, 0.8422, 0.6216], ["O", 0.6072, 0.1628, 0.6808], ["O", 0.3837, 0.8299, 0.7858], ["O", 0.6111, 0.5973, 0.6122], ["O", 0.6514, 0.433, 0.5506], ["Be", 0.0874, 0.9151, 0.8019], ["Be", 0.3452, 0.557, 0.554], ["Be", 0.5099, 0.9591, 0.4531], ["O", 0.6826, 0.4395, 0.4245], ["O", 0.7753, 0.862, 0.3627], ["Y", 0.7273, 0.2818, 0.804], ["Be", 0.254, 0.0035, 0.6093], ["Y", 0.2059, 0.3305, 0.451], ["O", 0.2377, 0.0353, 0.7643], ["O", 0.3554, 0.8152, 0.6734], ["O", 0.8223, 0.5223, 0.8037], ["O", 0.6316, 0.7305, 0.2758], ["Be", 0.3818, 0.559, 0.3824], ["Be", 0.0181, 0.874, 0.6001], ["O", 0.4864, 0.5045, 0.8326], ["Be", 0.2856, 0.1725, 0.3181], ["Be", 0.3002, 0.9043, 0.4461], ["O", 0.0553, 0.2564, 0.7827], ["O", 0.3012, 0.1877, 0.4857], ["O", 0.4784, 0.9097, 0.8808], ["O", 0.0019, 0.132, 0.4333], ["O", 0.1537, 0.0572, 0.5796], ["Y", 0.5504, 0.2291, 0.5989], ["O", 0.822, 0.3737, 0.6381], ["O", 0.333, 0.0899, 0.6638], ["O", 0.9846, 0.7186, 0.3371], ["O", 0.9808, 0.3638, 0.4842], ["O", 0.306, 0.7657, 0.577], ["Be", 0.9811, 0.489, 0.6133], ["Be", 0.2304, 0.1593, 0.8721], ["O", 0.2787, 0.6473, 0.233], ["Be", 0.2338, 0.5413, 0.2853], ["Be", 0.1609, 0.2677, 0.7339], ["O", 0.1819, 0.6451, 0.3156], ["O", 0.3764, 0.8297, 0.476], ["Be", 0.0337, 0.6104, 0.3411], ["Y", 0.4223, 0.997, 0.7294], ["Be", 0.7018, 0.9763, 0.6505], ["O", 0.9285, 0.8994, 0.7959], ["O", 0.0795, 0.5702, 0.8952], ["Y", 0.1441, 0.608, 0.4574], ["O", 0.0192, 0.364, 0.5944], ["Y", 0.0068, 0.041, 0.3542], ["Be", 0.5681, 0.2689, 0.7071], ["O", 0.4475, 0.0696, 0.4482], ["Be", 0.776, 0.2371, 0.6796], ["Be", 0.0188, 0.3632, 0.7447], ["Y", 0.4159, 0.4412, 0.6639], ["Be", 0.2192, 0.0833, 0.7045], ["O", 0.0838, 0.7629, 0.8063], ["O", 0.2397, 0.247, 0.3642], ["O", 0.645, 0.0472, 0.7942], ["Be", 0.3438, 0.069, 0.5004], ["O", 0.3271, 0.3136, 0.7531], ["O", 0.5902, 0.8729, 0.6092], ["Be", 0.0863, 0.3774, 0.5355], ["O", 0.7526, 0.9301, 0.7022], ["Y", 0.7798, 0.563, 0.6377], ["Y", 0.0515, 0.9944, 0.4937], ["O", 0.5868, 0.3868, 0.672], ["O", 0.8675, 0.0068, 0.5367], ["O", 0.2071, 0.907, 0.494], ["Y", 0.8208, 0.6742, 0.4089], ["Y", 0.8289, 0.1288, 0.4808], ["Y", 0.843, 0.047, 0.7763], ["O", 0.1115, 0.5869, 0.6517], ["Be", 0.53, 0.5916, 0.4657], ["O", 0.9267, 0.8893, 0.2791], ["Be", 0.645, 0.8284, 0.4058], ["O", 0.9896, 0.4919, 0.381], ["Y", 0.0068, 0.1288, 0.6166], ["Be", 0.4705, 0.6445, 0.8351], ["Be", 0.292, 0.7847, 0.3451], ["O", 0.3862, 0.0382, 0.5602], ["Be", 0.4161, 0.4638, 0.7745], ["O", 0.5187, 0.2272, 0.7653], ["Be", 0.2039, 0.746, 0.6285], ["O", 0.3684, 0.5232, 0.3108], ["O", 0.487, 0.5747, 0.5266], ["O", 0.6736, 0.7274, 0.4554], ["O", 0.6062, 0.7854, 0.8233], ["Y", 0.1124, 0.4015, 0.8556], ["Be", 0.9858, 0.5996, 0.796], ["O", 0.1336, 0.9978, 0.8676], ["O", 0.1324, 0.2518, 0.5373], ["O", 0.2292, 0.2994, 0.8849], ["O", 0.2241, 0.8172, 0.3942], ["O", 0.3981, 0.3252, 0.5835], ["Be", 0.8363, 0.2624, 0.5961], ["O", 0.4225, 0.1678, 0.3307], ["Y", 0.2542, 0.7681, 0.8592], ["Be", 0.7807, 0.8281, 0.3019], ["Be", 0.4301, 0.8137, 0.6182], ["Y", 0.2755, 0.6358, 0.7327], ["Be", 0.0966, 0.4524, 0.3586], ["O", 0.309, 0.526, 0.6152], ["Y", 0.4676, 0.2778, 0.4098], ["O", 0.022, 0.8965, 0.4117], ["O", 0.1185, 0.1402, 0.6928], ["O", 0.4374, 0.4781, 0.4229], ["Be", 0.9671, 0.6867, 0.5296], ["O", 0.1751, 0.9789, 0.322], ["Be", 0.5436, 0.8963, 0.8204], ["O", 0.6461, 0.9663, 0.4363], ["Be", 0.1077, 0.8542, 0.3727], ["O", 0.4395, 0.5788, 0.7352], ["O", 0.7352, 0.2206, 0.544], ["O", 0.9273, 0.7954, 0.5445], ["Be", 0.2424, 0.3527, 0.3117], ["Be", 0.3657, 0.1988, 0.7857], ["O", 0.7821, 0.6916, 0.7085], ["H", 0.2681, 0.2484, 0.2308], ["H", 0.6235, 0.691, 0.2402], ["H", 0.341, 0.6585, 0.2036], ["H", 0.0692, 0.7462, 0.2093], ["H", 0.8327, 0.2259, 0.9024], ["H", 0.9902, 0.5536, 0.9079], ["H", 0.0434, 0.9581, 0.885], ["H", 0.5344, 0.9282, 0.9131]]}, "structure_after_r2scan": {"lattice_angstrom": [[11.0, 0.0, 0.0], [-5.5, 9.526, 0.0], [0.0, 0.0, 24.454]], "sites_fractional": [["Mo", 0.1497, 0.6398, 0.0618], ["S", 0.8166, 0.3085, 0.9981], ["S", 0.8171, 0.3073, 0.1258], ["Mo", 0.3167, 0.9754, 0.0618], ["S", 0.9826, 0.6427, 0.9993], ["S", 0.9836, 0.6402, 0.1259], ["Mo", 0.1508, 0.1418, 0.0626], ["S", 0.8178, 0.8079, 0.9984], ["S", 0.8167, 0.8086, 0.1266], ["Mo", 0.3171, 0.4742, 0.0626], ["S", 0.9845, 0.1407, 0.998], ["S", 0.9833, 0.1415, 0.1261], ["Mo", 0.4833, 0.808, 0.0612], ["S", 0.1518, 0.4734, 0.998], ["S", 0.1487, 0.4727, 0.1258], ["Mo", 0.4846, 0.3079, 0.0631], ["S", 0.1496, 0.9751, 0.9988], ["S", 0.1516, 0.9762, 0.1266], ["Mo", 0.6509, 0.6417, 0.0623], ["S", 0.3194, 0.3082, 0.9996], ["S", 0.3173, 0.308, 0.1268], ["Mo", 0.8172, 0.9745, 0.0622], ["S", 0.4837, 0.6403, 0.998], ["S", 0.4839, 0.6426, 0.1258], ["Mo", 0.6501, 0.1411, 0.062], ["S", 0.3142, 0.8066, 0.9976], ["S", 0.3168, 0.8089, 0.1246], ["Mo", 0.8165, 0.4744, 0.0624], ["S", 0.4838, 0.1422, 0.9981], ["S", 0.4837, 0.14, 0.1264], ["Mo", 0.9838, 0.8091, 0.0632], ["S", 0.6499, 0.4744, 0.9985], ["S", 0.6511, 0.4754, 0.1266], ["Mo", 0.9837, 0.3075, 0.0616], ["S", 0.6515, 0.9754, 0.9981], ["S", 0.6495, 0.9739, 0.1256], ["Be", 0.8206, 0.8422, 0.6861], ["O", 0.3097, 0.599, 0.8526], ["Be", 0.344, 0.0191, 0.3142], ["Be", 0.246, 0.7651, 0.2605], ["O", 0.2555, 0.2491, 0.2683], ["Be", 0.1572, 0.4697, 0.6388], ["O", 0.5034, 0.7275, 0.3729], ["O", 0.1443, 0.3962, 0.6986], ["Be", 0.0454, 0.8495, 0.2851], ["Be", 0.5392, 0.4814, 0.5636], ["O", 0.0651, 0.5165, 0.7802], ["Y", 0.7075, 0.7928, 0.5577], ["O", 0.2316, 0.5147, 0.5132], ["Y", 0.7497, 0.6918, 0.7942], ["O", 0.1252, 0.7992, 0.2399], ["O", 0.8125, 0.1419, 0.6385], ["Be", 0.3297, 0.8811, 0.534], ["O", 0.9479, 0.574, 0.5686], ["O", 0.3757, 0.2231, 0.851], ["Be", 0.2661, 0.2277, 0.5518], ["O", 0.8527, 0.2732, 0.7382], ["O", 0.9016, 0.8911, 0.6319], ["O", 0.3633, 0.8968, 0.2962], ["Be", 0.5088, 0.6736, 0.3157], ["O", 0.2284, 0.5113, 0.4], ["Y", 0.8039, 0.4237, 0.4961], ["O", 0.8609, 0.2406, 0.8613], ["O", 0.9587, 0.644, 0.4694], ["O", 0.121, 0.3905, 0.3056], ["Be", 0.3781, 0.362, 0.8626], ["O", 0.1396, 0.8495, 0.6225], ["O", 0.6087, 0.1659, 0.6818], ["O", 0.3729, 0.8193, 0.7861], ["O", 0.6156, 0.6021, 0.6133], ["O", 0.6554, 0.4383, 0.5506], ["Be", 0.0833, 0.9178, 0.8029], ["Be", 0.3502, 0.5614, 0.5548], ["Be", 0.5159, 0.965, 0.4526], ["O", 0.6882, 0.4448, 0.4245], ["O", 0.7814, 0.8669, 0.3628], ["Y", 0.7201, 0.2823, 0.8025], ["Be", 0.2599, 0.0115, 0.6108], ["Y", 0.2112, 0.3357, 0.4514], ["O", 0.2342, 0.0356, 0.7657], ["O", 0.3622, 0.8227, 0.6732], ["O", 0.8173, 0.5206, 0.8045], ["O", 0.6381, 0.7324, 0.2765], ["Be", 0.3876, 0.5646, 0.3831], ["Be", 0.0231, 0.8799, 0.6006], ["O", 0.4819, 0.5045, 0.8345], ["Be", 0.2904, 0.1782, 0.3181], ["Be", 0.3066, 0.9104, 0.446], ["O", 0.057, 0.2608, 0.783], ["O", 0.3061, 0.1936, 0.4859], ["O", 0.4673, 0.9128, 0.8806], ["O", 0.0066, 0.1376, 0.4335], ["O", 0.1591, 0.0638, 0.5802], ["Y", 0.5574, 0.2354, 0.5989], ["O", 0.8256, 0.3784, 0.6387], ["O", 0.3385, 0.0975, 0.6657], ["O", 0.9917, 0.7262, 0.3367], ["O", 0.9866, 0.3709, 0.484], ["O", 0.3122, 0.7725, 0.5767], ["Be", 0.9839, 0.4943, 0.6134], ["Be", 0.226, 0.1595, 0.8735], ["O", 0.2799, 0.6496, 0.231], ["Be", 0.2379, 0.5469, 0.2854], ["Be", 0.1612, 0.2703, 0.734], ["O", 0.1889, 0.6534, 0.315], ["O", 0.3828, 0.8359, 0.4759], ["Be", 0.0404, 0.6176, 0.3407], ["Y", 0.425, 0.9974, 0.7323], ["Be", 0.7066, 0.9819, 0.6522], ["O", 0.9238, 0.9059, 0.7984], ["O", 0.0614, 0.5603, 0.8977], ["Y", 0.1493, 0.6126, 0.4576], ["O", 0.0225, 0.3692, 0.594], ["Y", 0.0106, 0.0461, 0.3552], ["Be", 0.558, 0.2651, 0.7064], ["O", 0.4538, 0.0763, 0.448], ["Be", 0.7775, 0.2418, 0.6806], ["Be", 0.0195, 0.3668, 0.7457], ["Y", 0.422, 0.4479, 0.6646], ["Be", 0.2209, 0.0866, 0.7058], ["O", 0.0725, 0.7621, 0.8081], ["O", 0.243, 0.2519, 0.3637], ["O", 0.6293, 0.0421, 0.7915], ["Be", 0.3485, 0.0753, 0.5006], ["O", 0.3264, 0.3163, 0.7541], ["O", 0.5966, 0.8786, 0.6102], ["Be", 0.0905, 0.3828, 0.5353], ["O", 0.7579, 0.9357, 0.704], ["Y", 0.783, 0.5678, 0.6395], ["Y", 0.0571, 0.0007, 0.4942], ["O", 0.59, 0.3908, 0.6731], ["O", 0.8731, 0.0132, 0.537], ["O", 0.2137, 0.9135, 0.4939], ["Y", 0.828, 0.6798, 0.4093], ["Y", 0.8335, 0.1345, 0.4814], ["Y", 0.8393, 0.0547, 0.7792], ["O", 0.1161, 0.5927, 0.651], ["Be", 0.5371, 0.5961, 0.4663], ["O", 0.9321, 0.8951, 0.2782], ["Be", 0.6516, 0.8334, 0.4062], ["O", 0.9954, 0.499, 0.3802], ["Y", 0.0107, 0.1343, 0.6167], ["Be", 0.4655, 0.6432, 0.8403], ["Be", 0.2989, 0.7938, 0.3441], ["O", 0.3918, 0.0452, 0.5606], ["Be", 0.4156, 0.4665, 0.7758], ["O", 0.5138, 0.228, 0.7658], ["Be", 0.2082, 0.7525, 0.6274], ["O", 0.3733, 0.5297, 0.3104], ["O", 0.4923, 0.5805, 0.5272], ["O", 0.6807, 0.7322, 0.4557], ["O", 0.5983, 0.7857, 0.8272], ["Y", 0.1075, 0.3991, 0.8566], ["Be", 0.9806, 0.6005, 0.7952], ["O", 0.1272, 0.9988, 0.8694], ["O", 0.1367, 0.2571, 0.5372], ["O", 0.2239, 0.2983, 0.8877], ["O", 0.2317, 0.8256, 0.3935], ["O", 0.4026, 0.3315, 0.5841], ["Be", 0.8411, 0.2674, 0.5971], ["O", 0.428, 0.1744, 0.33], ["Y", 0.2432, 0.7591, 0.8585], ["Be", 0.7873, 0.8331, 0.3022], ["Be", 0.437, 0.8224, 0.6181], ["Y", 0.2737, 0.6375, 0.7281], ["Be", 0.1003, 0.4564, 0.3588], ["O", 0.3118, 0.5299, 0.6162], ["Y", 0.4736, 0.2835, 0.4099], ["O", 0.0291, 0.9033, 0.4119], ["O", 0.121, 0.1437, 0.6929], ["O", 0.443, 0.4832, 0.4232], ["Be", 0.9717, 0.6926, 0.5299], ["O", 0.1807, 0.9856, 0.3212], ["Be", 0.5332, 0.892, 0.8204], ["O", 0.6522, 0.9711, 0.4363], ["Be", 0.1143, 0.8614, 0.3724], ["O", 0.4388, 0.5819, 0.7366], ["O", 0.7407, 0.2259, 0.5448], ["O", 0.9325, 0.8018, 0.5447], ["Be", 0.2475, 0.359, 0.3115], ["Be", 0.3619, 0.1998, 0.7865], ["O", 0.7904, 0.6993, 0.7099], ["H", 0.2815, 0.2596, 0.2305], ["H", 0.6311, 0.689, 0.2417], ["H", 0.3542, 0.6675, 0.206], ["H", 0.0636, 0.737, 0.2121], ["H", 0.8173, 0.1949, 0.8952], ["H", 0.9679, 0.5469, 0.896], ["H", 0.033, 0.9643, 0.8826], ["H", 0.523, 0.9186, 0.9118]]}, "definitions": "The barrier for holes is the channel's valence edge less the insulator's, and that for electrons is the insulator's conduction edge less the channel's. By our own rule, the glass's valence edge passes over one filled level for every 20 anions, which in oxides usually puts it 0.2 to 0.7 eV under the highest, and with nitrogen can put it further. Its conduction edge passes over up to as many empty levels that are spread over fewer than ten atoms.", "run_times": ["r²SCAN and HSE06 on the channel in our DFT code, 2 runs (3 to 12 atoms): 8 to 30 s each on 16 vCPUs (AMD EPYC, Intel Xeon).", "melt, quench and vibrations of the glass with PET-MAD, 6 runs (129 atoms): 2,192 to 3,341 s each on 4 vCPUs (AMD EPYC).", "r²SCAN relaxation of the glass in our DFT code, 6 runs (129 atoms): 73 to 225 s each on 16 vCPUs (AMD EPYC, Intel Xeon).", "levels of the glass in our DFT code, once with HSE06 and twice with dielectric-dependent PBE0, 6 runs (129 atoms): 179 to 435 s each on 16 vCPUs (AMD EPYC, Intel Xeon).", "melt and quench of the film with PET-MAD, 16 runs (154 atoms): 1,978 to 3,199 s each on 4 vCPUs (AMD EPYC).", "relaxation of the sheet on the film with PET-MAD and D3, 16 runs (190 atoms): 588 to 1,323 s each on 4 vCPUs (AMD EPYC).", "r²SCAN+rVV10 relaxation of the stack in our DFT code, 16 runs (190 atoms): 67 to 285 s each on 16 vCPUs (AMD EPYC)."]}